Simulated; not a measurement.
{"material": "Bi(0001) on AlF₃(11−20) (rhombohedral trifluoride structure)", "family": "metal films on oxides and halides", "design": {"metal": "Bi(0001)", "substrate": "AlF3(11-20)"}, "interface": "Bi(0001) on AlF₃(11−20) (rhombohedral trifluoride structure)", "metal_structure": "α-arsenic", "model": "A clean film on a clean face, at 0 K. It is strained to a common cell with at least six of its atoms to a layer, and never to a smaller one or a multiple of that, even where the two lattices match, so it usually meets the face at many different sites. The work of adhesion is the work to part them, or twice the metal's surface energy if that is less. The contact angle follows from it by the Young–Dupré equation.", "method": "r²SCAN+rVV10 with PAW at 450 eV, in the DFT code. The learned potential PET-MAD searched for the face's reconstruction and the film's placing, and DFT relaxed the lowest that it found, with the ceramic's lower half held and the film's outer layers rigid. There is no dipole correction. Each material's crystal and surface energy, and an insulator's band edges, were calculated once beforehand, and aren't among this design's timed runs.", "check_against_measurements": {"summary": "The work of adhesion was compared with published wetting, mostly read at second hand (Harding 1970, Ogino 1973, Li 1992, Gladkikh 2015, and others). Nearly all is of liquid drops, whose works were divided by 0.78, the median ratio of the liquids' measured tensions to the calculated surface energies. On 46 pairs, changes were 0.73 J/m² off, against 0.84 for predicting none, but changes of substrate alone were no better than predicting none, and Fe, Co and Ni on silica came out about 1 J/m² too low. So the least change is supported only for a change of metal. A single contact angle, fitted to all pairs, does better, at 0.60. Pairs that reacted in the laboratory were left out, though some are allowed here, such as Ti on MgO. The angle was not scored, and the height and the barrier are unchecked. Three pairs that were found later, on Y₂O₃ and BaTiO₃, were missed by 0.4 to 0.6 J/m², and leave those figures nearly as they are. Only 16 of the listed crystals were compared, so the rest are unchecked, as are films of Sb, Bi and compounds.", "properties": {"work of adhesion": {"bar": "missed, with an error in a change of 0.73 J/m² where at most 0.45 was allowed, and 73% of signs right where 80% were needed", "least_change_taken_as_resolved": "0.8 J/m²"}}, "failed": {"a work of adhesion's change between two substrates": "an error in a change of 0.68 J/m², against a bar of 0.45 and 0.60 for predicting no change"}}, "warnings": ["There is no spin–orbit coupling, which weakens the bonds of metallic bismuth, and lowers the conduction edge of a compound of lead or bismuth."], "work_of_adhesion_J_per_m2": 0.23, "work_to_part_J_per_m2": 0.23, "work_to_part_before_sides_relax_J_per_m2": 0.28, "work_to_part_by_PET_MAD_J_per_m2": 0.25, "given_back_as_sides_relax_J_per_m2": {"film": 0.02, "ceramic": 0.04}, "contact_angle_degrees": 105, "metal_surface_energy_J_per_m2": 0.31, "ceramic_surface_energy_mean_of_both_faces_J_per_m2": 1.27, "first_layer_above_highest_ceramic_atom_angstrom": 1.99, "first_layer_to_nearest_ceramic_atom": {"Bi–F": {"least_angstrom": 3.08, "mean_angstrom": 3.18, "film_atoms": 8, "film_atoms_near_the_least": 8, "near_means_within_angstrom": 0.35}, "Bi–Al": {"least_angstrom": 3.51, "mean_angstrom": 3.93, "film_atoms": 8, "film_atoms_near_the_least": 4, "near_means_within_angstrom": 0.35}}, "in_the_top_angstrom_of_a_cell_of_the_bare_face": "3 F", "area_angstrom2": 138.5, "film_principal_strains": [0.0229, -0.0436], "angle_as_laid_between_film_shortest_in_plane_bond_and_face_shortest_repeat_degrees": 11.3, "k_mesh": [3, 2, 1], "electron_barrier_with_HSE06_edges_eV": 1.71, "ceramic_HSE06_gap_on_its_mesh_eV": 10.71, "barrier_range_over_the_middle_atoms_eV": 0.5, "barrier_definition": "The bulk's HSE06 conduction edge, lined up on the electrostatic potential at the slab's middle atoms, less the slab's r²SCAN+rVV10 Fermi level. The range is the span of those atoms' line-ups. That span is between single sites of a thin, relaxed slab, and isn't the mean's error. In 173 test designs the innermost atoms alone moved the mean by at most about 0.25 eV.", "bulk_HSE06_and_r2SCAN_edges_seconds_on_16_CPUs": 45, "crystals": ["AlF₃ is indexed in R-3c, with a = 4.802 Å, c = 12.491 Å, as DFT relaxed it. It started from the Crystallography Open Database's entry 1000467, which PET-MAD relaxed first.", "Bi is indexed in R-3m, with a = 4.521 Å, c = 12.034 Å, as DFT relaxed it. It started from the Crystallography Open Database's entry 9009658, which PET-MAD relaxed first."], "structure_relaxed_by_PET_MAD": {"cell_angstrom": [[-7.217, -4.994, 0.0], [6.082, -14.982, 0.0], [0.0, 0.0, 33.42]], "elements": ["F", "F", "F", "F", "F", "F", "F", "F", "F", "F", "F", "F", "Al", "Al", "Al", "Al", "Al", "Al", "Al", "Al", "F", "F", "F", "F", "F", "F", "F", "F", "F", "F", "F", "F", "F", "F", "F", "F", "F", "F", "F", "F", "F", "F", "F", "F", "Al", "Al", "Al", "Al", "Al", "Al", "Al", "Al", "F", "F", "F", "F", "F", "F", "F", "F", "F", "F", "F", "F", "F", "F", "F", "F", "F", "F", "F", "F", "F", "F", "F", "F", "Al", "Al", "Al", "Al", "Al", "Al", "Al", "Al", "F", "F", "F", "F", "F", "F", "F", "F", "F", "F", "F", "F", "F", "F", "F", "F", "F", "F", "F", "F", "F", "F", "F", "F", "Al", "Al", "Al", "Al", "Al", "Al", "Al", "Al", "F", "F", "F", "F", "F", "F", "F", "F", "F", "F", "F", "F", "Bi", "Bi", "Bi", "Bi", "Bi", "Bi", "Bi", "Bi", "Bi", "Bi", "Bi", "Bi", "Bi", "Bi", "Bi", "Bi", "Bi", "Bi", "Bi", "Bi", "Bi", "Bi", "Bi", "Bi", "Bi", "Bi", "Bi", "Bi", "Bi", "Bi", "Bi", "Bi", "Bi", "Bi", "Bi", "Bi", "Bi", "Bi", "Bi", "Bi", "Bi", "Bi", "Bi", "Bi", "Bi", "Bi", "Bi", "Bi"], "positions_angstrom": [[2.43, -9.116, 5.5], [-4.504, -9.116, 5.5], [-4.22, -4.122, 5.5], [2.146, -14.11, 5.5], [0.184, -5.866, 5.5], [-6.75, -5.866, 5.5], [-0.384, -15.855, 5.5], [-0.1, -10.86, 5.5], [-2.585, -14.982, 6.392], [-2.302, -9.988, 6.392], [-2.018, -4.994, 6.392], [4.348, -14.982, 6.392], [-0.839, -15.04, 6.85], [-0.555, -10.045, 6.85], [-0.271, -5.051, 6.85], [0.013, -0.057, 6.85], [2.885, -9.931, 6.85], [-4.048, -9.931, 6.85], [-3.765, -4.937, 6.85], [2.602, -14.925, 6.85], [1.165, -9.989, 7.476], [1.449, -4.995, 7.476], [-5.485, -4.995, 7.476], [0.882, -14.983, 7.476], [-1.059, -13.452, 7.646], [-0.776, -8.458, 7.646], [-0.492, -3.464, 7.646], [-1.343, -18.446, 7.646], [-3.827, -11.519, 7.646], [-3.543, -6.525, 7.646], [2.823, -16.513, 7.646], [3.107, -11.519, 7.646], [-1.001, -11.019, 8.249], [-0.717, -6.025, 8.249], [-0.434, -1.031, 8.249], [-1.285, -16.013, 8.249], [3.332, -8.957, 8.248], [-3.602, -8.957, 8.248], [-3.318, -3.963, 8.248], [3.048, -13.951, 8.248], [1.307, -7.491, 8.707], [-5.626, -7.491, 8.707], [0.74, -17.479, 8.707], [1.024, -12.485, 8.707], [-4.183, -12.458, 9.167], [-3.899, -7.464, 9.167], [2.467, -17.452, 9.167], [2.751, -12.458, 9.167], [-0.703, -12.513, 9.167], [-0.419, -7.519, 9.167], [-0.136, -2.525, 9.167], [-0.987, -17.507, 9.167], [-2.443, -12.486, 9.636], [-2.159, -7.491, 9.636], [-1.876, -2.497, 9.636], [4.491, -12.486, 9.636], [-0.16, -8.992, 10.129], [0.124, -3.998, 10.129], [-0.728, -18.981, 10.129], [-0.444, -13.987, 10.129], [-4.442, -10.984, 10.129], [-4.158, -5.99, 10.129], [2.208, -15.978, 10.129], [2.492, -10.984, 10.129], [2.652, -8.444, 10.667], [-4.276, -8.446, 10.669], [-3.993, -3.455, 10.669], [2.367, -13.44, 10.666], [-0.043, -6.535, 10.667], [0.239, -1.542, 10.668], [-0.608, -16.527, 10.668], [-0.322, -11.532, 10.666], [-2.585, -14.982, 11.112], [-2.292, -9.978, 11.124], [-2.015, -4.992, 11.148], [4.343, -14.985, 11.129], [-0.848, -15.009, 11.55], [-0.552, -10.018, 11.556], [-0.267, -5.018, 11.559], [0.002, -0.023, 11.553], [2.895, -9.959, 11.551], [-4.033, -9.965, 11.55], [-3.764, -4.971, 11.558], [2.6, -14.954, 11.556], [1.172, -9.993, 12.05], [1.46, -5.0, 12.047], [-5.491, -4.994, 12.048], [0.875, -14.981, 12.05], [-1.156, -13.508, 12.491], [-0.835, -8.526, 12.518], [-0.55, -3.53, 12.533], [-1.441, -18.503, 12.507], [-3.712, -11.466, 12.494], [-3.472, -6.461, 12.531], [2.89, -16.445, 12.519], [3.204, -11.456, 12.498], [-0.919, -10.931, 13.138], [-0.614, -5.929, 13.138], [-0.353, -0.927, 13.136], [-1.215, -15.911, 13.135], [3.264, -9.052, 13.13], [-3.676, -9.064, 13.131], [-3.418, -4.06, 13.135], [2.963, -14.04, 13.131], [1.332, -7.5, 13.283], [-5.62, -7.493, 13.332], [0.724, -17.471, 13.293], [1.025, -12.481, 13.256], [-4.161, -12.443, 13.87], [-3.884, -7.481, 13.894], [2.445, -17.45, 13.879], [2.738, -12.436, 13.864], [-0.69, -12.537, 13.862], [-0.385, -7.522, 13.875], [-0.136, -2.509, 13.894], [-1.003, -17.508, 13.874], [-2.426, -12.506, 14.389], [-2.131, -7.506, 14.357], [-1.891, -2.502, 14.354], [4.474, -12.476, 14.381], [2.622, -6.658, 15.27], [-4.297, -6.87, 15.387], [2.006, -16.801, 15.351], [2.277, -11.686, 15.28], [0.068, -8.153, 15.35], [0.28, -3.086, 15.4], [-0.567, -18.234, 15.31], [-0.224, -13.311, 15.265], [-8.241, -16.504, 17.953], [-4.63, -14.011, 17.935], [-0.401, -15.902, 17.911], [-4.002, -18.409, 17.961], [0.206, -20.29, 17.971], [-3.381, -22.763, 17.984], [0.836, -24.625, 17.978], [-2.797, -27.13, 17.986], [-3.61, -11.686, 19.569], [-7.216, -14.172, 19.573], [-2.991, -16.051, 19.542], [-6.616, -18.56, 19.54], [-2.379, -20.429, 19.608], [-6.003, -22.919, 19.549], [-1.754, -24.797, 19.602], [1.841, -22.296, 19.617], [-2.545, -9.181, 22.296], [-6.153, -11.678, 22.296], [-1.926, -13.551, 22.296], [-5.535, -16.048, 22.296], [-1.308, -17.92, 22.296], [-4.917, -20.418, 22.296], [-0.689, -22.29, 22.296], [-4.298, -24.787, 22.296], [-8.147, -16.256, 23.909], [-4.538, -13.759, 23.909], [-0.311, -15.632, 23.909], [-3.92, -18.129, 23.909], [0.307, -20.001, 23.909], [-3.301, -22.498, 23.909], [0.926, -24.371, 23.909], [-2.683, -26.868, 23.909], [-3.542, -11.47, 26.307], [-7.15, -13.967, 26.307], [-2.923, -15.84, 26.307], [-6.532, -18.337, 26.307], [-2.305, -20.21, 26.307], [-5.913, -22.706, 26.307], [-1.686, -24.579, 26.307], [1.923, -22.082, 26.307], [-2.545, -9.181, 27.92], [-6.153, -11.678, 27.92], [-1.926, -13.551, 27.92], [-5.535, -16.048, 27.92], [-1.308, -17.92, 27.92], [-4.917, -20.418, 27.92], [-0.689, -22.29, 27.92], [-4.298, -24.787, 27.92]]}, "structure_relaxed_by_DFT": {"cell_angstrom": [[-7.217, -4.994, 0.0], [6.082, -14.982, 0.0], [0.0, 0.0, 33.42]], "elements": ["F", "F", "F", "F", "F", "F", "F", "F", "F", "F", "F", "F", "Al", "Al", "Al", "Al", "Al", "Al", "Al", "Al", "F", "F", "F", "F", "F", "F", "F", "F", "F", "F", "F", "F", "F", "F", "F", "F", "F", "F", "F", "F", "F", "F", "F", "F", "Al", "Al", "Al", "Al", "Al", "Al", "Al", "Al", "F", "F", "F", "F", "F", "F", "F", "F", "F", "F", "F", "F", "F", "F", "F", "F", "F", "F", "F", "F", "F", "F", "F", "F", "Al", "Al", "Al", "Al", "Al", "Al", "Al", "Al", "F", "F", "F", "F", "F", "F", "F", "F", "F", "F", "F", "F", "F", "F", "F", "F", "F", "F", "F", "F", "F", "F", "F", "F", "Al", "Al", "Al", "Al", "Al", "Al", "Al", "Al", "F", "F", "F", "F", "F", "F", "F", "F", "F", "F", "F", "F", "Bi", "Bi", "Bi", "Bi", "Bi", "Bi", "Bi", "Bi", "Bi", "Bi", "Bi", "Bi", "Bi", "Bi", "Bi", "Bi", "Bi", "Bi", "Bi", "Bi", "Bi", "Bi", "Bi", "Bi", "Bi", "Bi", "Bi", "Bi", "Bi", "Bi", "Bi", "Bi", "Bi", "Bi", "Bi", "Bi", "Bi", "Bi", "Bi", "Bi", "Bi", "Bi", "Bi", "Bi", "Bi", "Bi", "Bi", "Bi"], "positions_angstrom": [[2.43, -9.116, 5.5], [-4.504, -9.116, 5.5], [-4.22, -4.122, 5.5], [2.146, -14.11, 5.5], [0.184, -5.866, 5.5], [-6.75, -5.866, 5.5], [-0.384, -15.855, 5.5], [-0.1, -10.86, 5.5], [-2.585, -14.982, 6.392], [-2.302, -9.988, 6.392], [-2.018, -4.994, 6.392], [4.348, -14.982, 6.392], [-0.839, -15.04, 6.85], [-0.555, -10.045, 6.85], [-0.271, -5.051, 6.85], [0.013, -0.057, 6.85], [2.885, -9.931, 6.85], [-4.048, -9.931, 6.85], [-3.765, -4.937, 6.85], [2.602, -14.925, 6.85], [1.165, -9.989, 7.476], [1.449, -4.995, 7.476], [-5.485, -4.995, 7.476], [0.882, -14.983, 7.476], [-1.059, -13.452, 7.646], [-0.776, -8.458, 7.646], [-0.492, -3.464, 7.646], [-1.343, -18.446, 7.646], [-3.827, -11.519, 7.646], [-3.543, -6.525, 7.646], [2.823, -16.513, 7.646], [3.107, -11.519, 7.646], [-1.001, -11.019, 8.249], [-0.717, -6.025, 8.249], [-0.434, -1.031, 8.249], [-1.285, -16.013, 8.249], [3.332, -8.957, 8.248], [-3.602, -8.957, 8.248], [-3.318, -3.963, 8.248], [3.048, -13.951, 8.248], [1.307, -7.491, 8.707], [-5.626, -7.491, 8.707], [0.74, -17.479, 8.707], [1.024, -12.485, 8.707], [-4.183, -12.458, 9.167], [-3.899, -7.464, 9.167], [2.467, -17.452, 9.167], [2.751, -12.458, 9.167], [-0.703, -12.513, 9.167], [-0.419, -7.519, 9.167], [-0.136, -2.525, 9.167], [-0.987, -17.507, 9.167], [-2.443, -12.486, 9.636], [-2.159, -7.491, 9.636], [-1.876, -2.497, 9.636], [4.491, -12.486, 9.636], [-0.16, -8.992, 10.129], [0.124, -3.998, 10.129], [-0.728, -18.981, 10.129], [-0.444, -13.987, 10.129], [-4.442, -10.984, 10.129], [-4.158, -5.99, 10.129], [2.208, -15.978, 10.129], [2.492, -10.984, 10.129], [2.649, -8.471, 10.629], [-4.272, -8.471, 10.636], [-3.993, -3.47, 10.636], [2.36, -13.448, 10.628], [-0.047, -6.516, 10.637], [0.233, -1.519, 10.64], [-0.603, -16.498, 10.63], [-0.308, -11.526, 10.626], [-2.59, -14.989, 11.096], [-2.293, -10.005, 11.084], [-2.009, -4.973, 11.142], [4.34, -14.97, 11.109], [-0.857, -14.994, 11.584], [-0.562, -10.055, 11.581], [-0.263, -5.027, 11.588], [-0.005, -0.004, 11.572], [2.895, -9.969, 11.583], [-4.022, -9.983, 11.572], [-3.76, -4.963, 11.579], [2.602, -14.921, 11.588], [1.162, -10.011, 12.034], [1.464, -5.013, 12.029], [-5.489, -4.992, 12.028], [0.876, -14.958, 12.035], [-1.157, -13.48, 12.477], [-0.866, -8.552, 12.479], [-0.52, -3.554, 12.565], [-1.431, -18.473, 12.474], [-3.723, -11.496, 12.459], [-3.46, -6.466, 12.49], [2.893, -16.42, 12.506], [3.167, -11.479, 12.489], [-0.936, -11.001, 13.092], [-0.616, -5.981, 13.111], [-0.346, -0.933, 13.092], [-1.217, -15.942, 13.081], [3.267, -9.03, 13.084], [-3.67, -9.047, 13.086], [-3.429, -4.025, 13.107], [2.97, -13.968, 13.103], [1.307, -7.555, 13.231], [-5.612, -7.529, 13.327], [0.736, -17.431, 13.313], [1.007, -12.496, 13.477], [-4.208, -12.437, 13.883], [-3.875, -7.464, 13.877], [2.455, -17.412, 13.885], [2.755, -12.377, 13.964], [-0.745, -12.593, 13.968], [-0.393, -7.586, 13.861], [-0.123, -2.48, 13.91], [-0.989, -17.518, 13.9], [-2.496, -12.498, 14.414], [-2.134, -7.556, 14.324], [-1.88, -2.498, 14.303], [4.509, -12.428, 14.395], [2.521, -6.3, 14.991], [-4.252, -6.562, 15.209], [2.039, -16.614, 15.274], [2.366, -11.223, 15.108], [0.087, -8.408, 15.212], [0.309, -2.927, 15.438], [-0.576, -18.616, 15.077], [-0.404, -13.833, 15.032], [-8.102, -16.428, 17.275], [-4.514, -13.945, 17.274], [-0.403, -15.994, 17.32], [-4.034, -18.505, 17.318], [0.259, -20.301, 17.543], [-3.379, -22.872, 17.608], [0.933, -24.563, 17.511], [-2.725, -27.042, 17.59], [-3.445, -11.672, 18.959], [-7.056, -14.159, 18.971], [-3.023, -16.099, 18.879], [-6.638, -18.591, 18.885], [-2.394, -20.427, 19.073], [-6.034, -22.909, 19.134], [-1.621, -24.775, 19.222], [1.906, -22.272, 19.216], [-2.518, -9.266, 21.599], [-6.126, -11.763, 21.599], [-1.899, -13.636, 21.599], [-5.508, -16.133, 21.599], [-1.281, -18.006, 21.599], [-4.89, -20.503, 21.599], [-0.662, -22.375, 21.599], [-4.271, -24.872, 21.599], [-8.12, -16.341, 23.212], [-4.511, -13.844, 23.212], [-0.284, -15.717, 23.212], [-3.893, -18.214, 23.212], [0.334, -20.086, 23.212], [-3.274, -22.584, 23.212], [0.953, -24.456, 23.212], [-2.656, -26.953, 23.212], [-3.515, -11.555, 25.61], [-7.123, -14.052, 25.61], [-2.896, -15.925, 25.61], [-6.505, -18.422, 25.61], [-2.278, -20.295, 25.61], [-5.886, -22.792, 25.61], [-1.659, -24.664, 25.61], [1.95, -22.167, 25.61], [-2.518, -9.266, 27.223], [-6.126, -11.763, 27.223], [-1.899, -13.636, 27.223], [-5.508, -16.133, 27.223], [-1.281, -18.006, 27.223], [-4.89, -20.503, 27.223], [-0.662, -22.375, 27.223], [-4.271, -24.872, 27.223]]}, "run_times": ["search of a film's placings with PET-MAD (176 atoms): 188 s on 16 vCPUs (AMD EPYC).", "r²SCAN+rVV10 relaxation of a slab, 5 runs (48 to 176 atoms): 38 to 1,481 s each on 16 vCPUs (AMD EPYC).", "r²SCAN+rVV10 levels of a slab (176 atoms): 128 s on 16 vCPUs (Intel Xeon)."]}